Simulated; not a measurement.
{"material": "amorphous Si₀.₆Al₀.₄O₁.₈ on Ge", "family": "amorphous insulators on silicon, germanium and other cubic channels", "design": {"channel": "Ge", "host": "Si", "guest": "Al", "share": 0.4, "nitrogen": 0}, "what": "one periodic stack of amorphous Si₀.₆Al₀.₄O₁.₈ and Ge(001), with two interfaces", "formula": "Al20Ge88O106Si30", "method": "A stack is periodic, with two abrupt interfaces on Ge(001), and has no native oxide, interlayer, hydrogen or fixed charge. The insulator has just enough extra anions to take the electrons of the faces' cut bonds. The insulator was melted and quenched between the faces by the learned potential PET-MAD, with every mass set to 25 u, under restraints that keep the channel whole, its back bonds free of anions, the anions apart and the film unpolarised. Then r²SCAN relaxed it for up to about eight steps at one k-point, with the channel's inner planes held, and lined up the two sides by the potentials at their atoms. The insulator's edges are medians over 6 cells of the glass alone, which PET-MAD quenched and r²SCAN relaxed. They are from PBE0 with 1/ε∞ of exact exchange, in one snapshot of PET-MAD's zero-point and 300 K vibrations. The channel's edges are HSE06's at r²SCAN's lattice, with the valence edge raised as spin–orbit coupling raises r²SCAN's. The code is our DFT code, but for the channel's lattice and spin–orbit shift and the glass's ε∞, which are VASP's.", "check_against_measurements": {"summary": "This method failed its check, against internal photoemission from one group on 12 channels and photoemission from seven groups on silicon. Between channels, a change in the insulator's conduction edge over the channel's valence edge was 0.68 eV off (root mean square), where 0.5 was allowed and predicting no change gives 0.70. A change of insulator was 0.69 eV off for electrons, against 0.64, and 0.87 for holes, against 0.92. Without silica, both were about twice as far off as predicting no change. Against internal photoemission, the conduction edges of insulators other than silica lay 0.5 eV too low on silicon, on average, and 0.5 eV too high on germanium. Barriers for holes were 0.7 eV too high on average, and Al₂O₃'s and HfO₂'s on silicon 0.9 to 2.3 eV too high. Nine of the alloy channels weren't compared, SiGe among them. The channel's gap, which the barrier for electrons subtracts, is unchecked, as are the density, the permittivity and the bonds.", "properties": {}}, "caveats": ["The potential feels no long-range field, and it sets where the ions near the interface end up, and so the interface's dipole. Melting eight pairs again in r²SCAN moved their mean barriers by up to 0.7 eV, and the standard errors leave that out.", "A stack has a gap if r²SCAN gives it over 0.3 eV at its one k-point. The others are averaged in, and the mean is unsound if they are the majority.", "By our own rule, a cell is partly crystallised if its cations' strongest Bragg peak is over half a perfect crystal's. Glassy ones have 0.15 to 0.4 of it, and some lie between.", "The hybrid's gaps of these glasses can miss those of real films by about 2 eV either way. Silica's is 9.9 eV against a measured 8.9 (Afanas'ev and Stesmans, 2000)."], "this_stack": {"electron_barrier_ev": 3.83, "hole_barrier_ev": 4.259, "r2scan_gap_at_one_k_point_ev": 0.748}, "mean_of_all_stacks": {"electron_barrier_ev": 4.495, "hole_barrier_ev": 3.595, "percent_with_a_gap": 70.0}, "partly_crystallised": false, "strongest_bragg_peak_of_the_cations": 0.19, "mean_atom_of_the_channel_faces": {"bonds_to_insulator_anions": 2.062, "bonds_to_insulator_cations": 0.188, "bonds_along_the_face": 0.0, "share_with_under_four_bonds": 0.0}, "largest_force_left_ev_angstrom": 0.119, "quench_ps": 13.8, "structure_from_learned_potential": {"lattice_angstrom": [[11.361, 0.0, 0.0], [0.0, 11.361, 0.0], [0.0, 0.0, 33.437]], "sites_fractional": [["Ge", 0.0371, 0.0336, 0.4233], ["Ge", 0.2477, 0.2455, 0.4331], ["Ge", 0.0337, 0.5349, 0.4249], ["Ge", 0.2665, 0.7125, 0.4312], ["Ge", 0.5133, 0.0123, 0.4168], ["Ge", 0.7517, 0.2147, 0.4215], ["Ge", 0.5581, 0.5156, 0.4292], ["Ge", 0.7173, 0.762, 0.4318], ["Ge", 0.1356, 0.3808, 0.3857], ["Ge", 0.3686, 0.1367, 0.3832], ["Ge", 0.1425, 0.867, 0.3903], ["Ge", 0.3958, 0.6112, 0.3827], ["Ge", 0.6304, 0.3615, 0.3834], ["Ge", 0.8933, 0.1213, 0.3773], ["Ge", 0.627, 0.8744, 0.3769], ["Ge", 0.8717, 0.6396, 0.3897], ["Ge", 0.0086, 0.2607, 0.3399], ["Ge", 0.2506, 0.9973, 0.3425], ["Ge", 0.0016, 0.7567, 0.3441], ["Ge", 0.2569, 0.5009, 0.3408], ["Ge", 0.4997, 0.2505, 0.3396], ["Ge", 0.7561, 0.0017, 0.3381], ["Ge", 0.498, 0.7482, 0.3387], ["Ge", 0.7543, 0.5016, 0.3435], ["Ge", 0.125, 0.125, 0.2973], ["Ge", 0.375, 0.375, 0.2973], ["Ge", 0.125, 0.625, 0.2973], ["Ge", 0.375, 0.875, 0.2973], ["Ge", 0.625, 0.125, 0.2973], ["Ge", 0.875, 0.375, 0.2973], ["Ge", 0.625, 0.625, 0.2973], ["Ge", 0.875, 0.875, 0.2973], ["Ge", 0.0, 0.0, 0.2548], ["Ge", 0.25, 0.25, 0.2548], ["Ge", 0.0, 0.5, 0.2548], ["Ge", 0.25, 0.75, 0.2548], ["Ge", 0.5, 0.0, 0.2548], ["Ge", 0.75, 0.25, 0.2548], ["Ge", 0.5, 0.5, 0.2548], ["Ge", 0.75, 0.75, 0.2548], ["Ge", 0.125, 0.375, 0.2124], ["Ge", 0.375, 0.125, 0.2124], ["Ge", 0.125, 0.875, 0.2124], ["Ge", 0.375, 0.625, 0.2124], ["Ge", 0.625, 0.375, 0.2124], ["Ge", 0.875, 0.125, 0.2124], ["Ge", 0.625, 0.875, 0.2124], ["Ge", 0.875, 0.625, 0.2124], ["Ge", 0.0, 0.25, 0.1699], ["Ge", 0.25, 0.0, 0.1699], ["Ge", 0.0, 0.75, 0.1699], ["Ge", 0.25, 0.5, 0.1699], ["Ge", 0.5, 0.25, 0.1699], ["Ge", 0.75, 0.0, 0.1699], ["Ge", 0.5, 0.75, 0.1699], ["Ge", 0.75, 0.5, 0.1699], ["Ge", 0.125, 0.125, 0.1274], ["Ge", 0.375, 0.375, 0.1274], ["Ge", 0.125, 0.625, 0.1274], ["Ge", 0.375, 0.875, 0.1274], ["Ge", 0.625, 0.125, 0.1274], ["Ge", 0.875, 0.375, 0.1274], ["Ge", 0.625, 0.625, 0.1274], ["Ge", 0.875, 0.875, 0.1274], ["Ge", 0.0051, 0.9979, 0.085], ["Ge", 0.2484, 0.2497, 0.0867], ["Ge", 0.0025, 0.5011, 0.0872], ["Ge", 0.251, 0.7474, 0.0843], ["Ge", 0.5031, 0.0009, 0.084], ["Ge", 0.7508, 0.2455, 0.0841], ["Ge", 0.5029, 0.5024, 0.0826], ["Ge", 0.7403, 0.7556, 0.0843], ["Ge", 0.1294, 0.3785, 0.0464], ["Ge", 0.3773, 0.1325, 0.0446], ["Ge", 0.1263, 0.8711, 0.042], ["Ge", 0.3762, 0.6316, 0.0396], ["Ge", 0.6315, 0.3733, 0.041], ["Ge", 0.8825, 0.1215, 0.043], ["Ge", 0.6257, 0.8862, 0.0375], ["Ge", 0.8716, 0.6238, 0.049], ["Ge", 0.9988, 0.2645, 0.005], ["Ge", 0.2704, 0.9901, 0.0035], ["Ge", 0.9731, 0.7578, 0.0058], ["Ge", 0.2657, 0.4806, 0.0024], ["Ge", 0.4767, 0.2743, 0.0019], ["Ge", 0.7858, 0.9846, 0.9967], ["Ge", 0.4786, 0.7797, 0.9964], ["Ge", 0.7924, 0.4731, 0.0053], ["O", 0.1452, 0.1294, 0.4453], ["O", 0.715, 0.3177, 0.8414], ["O", 0.5283, 0.5574, 0.738], ["O", 0.3727, 0.3796, 0.9859], ["O", 0.7771, 0.9435, 0.7538], ["Al", 0.9867, 0.7287, 0.6596], ["O", 0.7328, 0.8592, 0.4732], ["O", 0.485, 0.3305, 0.8828], ["O", 0.3847, 0.1206, 0.6061], ["O", 0.6646, 0.4313, 0.5772], ["O", 0.6501, 0.0903, 0.4392], ["O", 0.4603, 0.4997, 0.4723], ["O", 0.7015, 0.783, 0.8943], ["Si", 0.8571, 0.0689, 0.9119], ["O", 0.8393, 0.4489, 0.8977], ["O", 0.6138, 0.5756, 0.523], ["Si", 0.9321, 0.4575, 0.6507], ["O", 0.11, 0.64, 0.8967], ["O", 0.5286, 0.8449, 0.611], ["O", 0.9929, 0.1918, 0.6856], ["O", 0.5873, 0.6781, 0.4483], ["O", 0.7134, 0.2116, 0.5686], ["Si", 0.763, 0.3778, 0.7988], ["O", 0.8782, 0.1982, 0.8946], ["Si", 0.5248, 0.6177, 0.6893], ["O", 0.12, 0.4533, 0.8008], ["O", 0.0977, 0.7501, 0.8267], ["O", 0.8966, 0.3685, 0.9865], ["O", 0.6012, 0.3195, 0.5051], ["Si", 0.8083, 0.8383, 0.8706], ["O", 0.5472, 0.7208, 0.9565], ["O", 0.168, 0.8624, 0.8916], ["O", 0.8324, 0.9962, 0.5366], ["O", 0.9228, 0.0167, 0.4605], ["O", 0.4565, 0.2192, 0.5429], ["Si", 0.3515, 0.1227, 0.5592], ["Al", 0.3816, 0.8821, 0.5029], ["O", 0.1692, 0.1032, 0.7468], ["O", 0.4445, 0.503, 0.677], ["O", 0.936, 0.5949, 0.6454], ["O", 0.3205, 0.446, 0.7477], ["O", 0.2117, 0.6615, 0.7659], ["Si", 0.6008, 0.2036, 0.5361], ["Al", 0.5135, 0.8695, 0.6623], ["Si", 0.7182, 0.4764, 0.9209], ["O", 0.3749, 0.8958, 0.9741], ["O", 0.9023, 0.3687, 0.8173], ["Al", 0.8488, 0.3243, 0.8698], ["O", 0.6594, 0.3488, 0.935], ["O", 0.7004, 0.732, 0.7547], ["O", 0.4681, 0.7674, 0.5344], ["O", 0.281, 0.3006, 0.8442], ["O", 0.1906, 0.895, 0.7748], ["O", 0.4949, 0.9438, 0.4666], ["O", 0.5827, 0.9052, 0.7922], ["O", 0.8812, 0.7847, 0.6897], ["O", 0.7942, 0.0848, 0.6931], ["O", 0.3306, 0.7712, 0.8205], ["O", 0.4967, 0.2006, 0.9561], ["Al", 0.6933, 0.4517, 0.5017], ["Si", 0.915, 0.0725, 0.6671], ["O", 0.6088, 0.1573, 0.8877], ["O", 0.8576, 0.3953, 0.6894], ["Si", 0.5621, 0.258, 0.9175], ["O", 0.5247, 0.6221, 0.5944], ["O", 0.9422, 0.2122, 0.5627], ["O", 0.7211, 0.2896, 0.7648], ["O", 0.2262, 0.7346, 0.9588], ["O", 0.51, 0.3446, 0.8077], ["Si", 0.4366, 0.4416, 0.7216], ["Al", 0.7401, 0.7499, 0.7003], ["O", 0.3852, 0.0149, 0.7669], ["Si", 0.5219, 0.0234, 0.7754], ["O", 0.2407, 0.0777, 0.8226], ["O", 0.9546, 0.4708, 0.4641], ["O", 0.6205, 0.0748, 0.5203], ["O", 0.117, 0.7615, 0.638], ["O", 0.4616, 0.742, 0.6862], ["O", 0.2418, 0.1291, 0.6689], ["O", 0.2281, 0.8903, 0.4909], ["O", 0.8148, 0.9797, 0.8778], ["Si", 0.925, 0.3498, 0.4871], ["O", 0.0206, 0.9864, 0.6802], ["Si", 0.0351, 0.3454, 0.796], ["Al", 0.6249, 0.6062, 0.7768], ["Al", 0.4007, 0.3914, 0.8423], ["O", 0.3338, 0.2893, 0.4737], ["O", 0.2243, 0.1812, 0.5515], ["Al", 0.5695, 0.2625, 0.7647], ["O", 0.3505, 0.5379, 0.8289], ["O", 0.7008, 0.4831, 0.4513], ["O", 0.1475, 0.8425, 0.5656], ["Al", 0.8393, 0.1053, 0.5739], ["Si", 0.0769, 0.7639, 0.8738], ["O", 0.4984, 0.3165, 0.7238], ["O", 0.4418, 0.7058, 0.8836], ["O", 0.7452, 0.5463, 0.9628], ["O", 0.0583, 0.4079, 0.6719], ["Si", 0.7061, 0.0016, 0.7163], ["O", 0.1905, 0.5079, 0.9572], ["Si", 0.2114, 0.8187, 0.6085], ["O", 0.5536, 0.1385, 0.8025], ["O", 0.6623, 0.6338, 0.6794], ["O", 0.0714, 0.2328, 0.8228], ["O", 0.6565, 0.8882, 0.6898], ["Si", 0.2442, 0.0259, 0.7772], ["O", 0.0915, 0.2068, 0.9665], ["O", 0.2077, 0.011, 0.9522], ["Si", 0.9329, 0.9659, 0.5054], ["O", 0.7334, 0.5111, 0.7911], ["O", 0.3678, 0.7336, 0.4722], ["Si", 0.7138, 0.8507, 0.7838], ["Si", 0.2066, 0.7696, 0.7959], ["Al", 0.4945, 0.6525, 0.4936], ["O", 0.7697, 0.0613, 0.9513], ["O", 0.8344, 0.2604, 0.4636], ["Si", 0.5565, 0.5142, 0.5653], ["Al", 0.8012, 0.3505, 0.5736], ["Si", 0.1921, 0.1932, 0.8455], ["O", 0.9386, 0.7885, 0.8818], ["O", 0.8749, 0.8613, 0.9846], ["Al", 0.2439, 0.5234, 0.7834], ["O", 0.8314, 0.4013, 0.5226], ["O", 0.1613, 0.1563, 0.8918], ["Al", 0.6465, 0.9836, 0.4817], ["Al", 0.582, 0.6946, 0.9063], ["O", 0.9889, 0.0298, 0.9282], ["O", 0.3245, 0.7368, 0.5977], ["O", 0.9991, 0.8383, 0.5055], ["O", 0.1479, 0.6206, 0.4484], ["Si", 0.3318, 0.0495, 0.6442], ["O", 0.4361, 0.9958, 0.6711], ["O", 0.0048, 0.3196, 0.7496], ["Si", 0.1247, 0.8932, 0.5224], ["O", 0.3751, 0.9979, 0.5382], ["O", 0.6233, 0.5503, 0.897], ["O", 0.8906, 0.3944, 0.611], ["Al", 0.4345, 0.3637, 0.5054], ["O", 0.2544, 0.9414, 0.626], ["Al", 0.256, 0.8623, 0.9332], ["Si", 0.4619, 0.7485, 0.5849], ["Al", 0.0775, 0.1884, 0.5376], ["O", 0.8709, 0.0627, 0.6222], ["Si", 0.9788, 0.3285, 0.7026], ["Si", 0.419, 0.672, 0.8376], ["Si", 0.1349, 0.6335, 0.944], ["Al", 0.5778, 0.2389, 0.844], ["O", 0.0459, 0.2896, 0.4994], ["O", 0.4377, 0.4537, 0.5486], ["O", 0.788, 0.8203, 0.8224], ["O", 0.5417, 0.6623, 0.8145], ["O", 0.0592, 0.0298, 0.5247], ["O", 0.5924, 0.0713, 0.7349], ["Al", 0.1248, 0.0911, 0.6977], ["O", 0.0124, 0.6594, 0.9679], ["Si", 0.107, 0.106, 0.9324]]}, "structure_after_r2scan": {"lattice_angstrom": [[11.361, 0.0, 0.0], [0.0, 11.361, 0.0], [0.0, 0.0, 33.437]], "sites_fractional": [["Ge", 0.0366, 0.0308, 0.4196], ["Ge", 0.2402, 0.2449, 0.4305], ["Ge", 0.0276, 0.5364, 0.422], ["Ge", 0.2592, 0.7129, 0.4256], ["Ge", 0.5157, 0.0141, 0.4189], ["Ge", 0.7487, 0.2123, 0.4207], ["Ge", 0.5522, 0.5143, 0.4281], ["Ge", 0.7113, 0.7652, 0.4309], ["Ge", 0.1308, 0.3817, 0.3845], ["Ge", 0.3708, 0.1364, 0.3842], ["Ge", 0.1421, 0.8678, 0.3875], ["Ge", 0.3947, 0.6091, 0.3811], ["Ge", 0.6284, 0.3614, 0.3839], ["Ge", 0.8904, 0.1221, 0.3763], ["Ge", 0.6228, 0.8781, 0.3769], ["Ge", 0.8677, 0.6424, 0.3887], ["Ge", 0.0073, 0.2599, 0.3387], ["Ge", 0.2531, 0.999, 0.3415], ["Ge", 1.0, 0.7562, 0.3427], ["Ge", 0.2552, 0.4999, 0.3395], ["Ge", 0.4997, 0.2502, 0.3393], ["Ge", 0.7546, 0.0008, 0.3375], ["Ge", 0.4967, 0.7483, 0.338], ["Ge", 0.7528, 0.5012, 0.343], ["Ge", 0.125, 0.125, 0.2973], ["Ge", 0.375, 0.375, 0.2973], ["Ge", 0.125, 0.625, 0.2973], ["Ge", 0.375, 0.875, 0.2973], ["Ge", 0.625, 0.125, 0.2973], ["Ge", 0.875, 0.375, 0.2973], ["Ge", 0.625, 0.625, 0.2973], ["Ge", 0.875, 0.875, 0.2973], ["Ge", 0.0, 0.0, 0.2548], ["Ge", 0.25, 0.25, 0.2548], ["Ge", 0.0, 0.5, 0.2548], ["Ge", 0.25, 0.75, 0.2548], ["Ge", 0.5, 0.0, 0.2548], ["Ge", 0.75, 0.25, 0.2548], ["Ge", 0.5, 0.5, 0.2548], ["Ge", 0.75, 0.75, 0.2548], ["Ge", 0.125, 0.375, 0.2124], ["Ge", 0.375, 0.125, 0.2124], ["Ge", 0.125, 0.875, 0.2124], ["Ge", 0.375, 0.625, 0.2124], ["Ge", 0.625, 0.375, 0.2124], ["Ge", 0.875, 0.125, 0.2124], ["Ge", 0.625, 0.875, 0.2124], ["Ge", 0.875, 0.625, 0.2124], ["Ge", 0.0, 0.25, 0.1699], ["Ge", 0.25, 0.0, 0.1699], ["Ge", 0.0, 0.75, 0.1699], ["Ge", 0.25, 0.5, 0.1699], ["Ge", 0.5, 0.25, 0.1699], ["Ge", 0.75, 0.0, 0.1699], ["Ge", 0.5, 0.75, 0.1699], ["Ge", 0.75, 0.5, 0.1699], ["Ge", 0.125, 0.125, 0.1274], ["Ge", 0.375, 0.375, 0.1274], ["Ge", 0.125, 0.625, 0.1274], ["Ge", 0.375, 0.875, 0.1274], ["Ge", 0.625, 0.125, 0.1274], ["Ge", 0.875, 0.375, 0.1274], ["Ge", 0.625, 0.625, 0.1274], ["Ge", 0.875, 0.875, 0.1274], ["Ge", 0.0031, 0.9992, 0.0848], ["Ge", 0.2471, 0.2504, 0.0865], ["Ge", 0.0007, 0.5018, 0.0871], ["Ge", 0.2498, 0.7486, 0.0843], ["Ge", 0.5016, 0.0015, 0.0836], ["Ge", 0.7493, 0.2464, 0.0838], ["Ge", 0.5012, 0.5036, 0.0823], ["Ge", 0.7384, 0.7561, 0.0843], ["Ge", 0.1265, 0.3781, 0.0455], ["Ge", 0.3751, 0.1336, 0.0433], ["Ge", 0.1227, 0.8705, 0.0413], ["Ge", 0.3725, 0.6324, 0.0387], ["Ge", 0.6287, 0.3734, 0.04], ["Ge", 0.88, 0.1219, 0.0418], ["Ge", 0.6215, 0.8848, 0.0361], ["Ge", 0.8677, 0.6228, 0.0483], ["Ge", 0.9952, 0.2657, 0.0037], ["Ge", 0.2656, 0.9908, 0.0029], ["Ge", 0.9689, 0.7575, 0.0054], ["Ge", 0.262, 0.4816, 0.0018], ["Ge", 0.4724, 0.276, 0.0004], ["Ge", 0.7826, 0.9831, 0.9961], ["Ge", 0.4726, 0.7793, 0.9946], ["Ge", 0.7884, 0.4732, 0.0037], ["O", 0.1378, 0.1292, 0.4434], ["O", 0.7027, 0.3144, 0.8388], ["O", 0.5142, 0.5549, 0.7341], ["O", 0.3737, 0.3866, 0.9848], ["O", 0.7606, 0.9414, 0.7503], ["Al", 0.9645, 0.7294, 0.6581], ["O", 0.7294, 0.8582, 0.4735], ["O", 0.4741, 0.3282, 0.8795], ["O", 0.3574, 0.0986, 0.6036], ["O", 0.6538, 0.4429, 0.5672], ["O", 0.653, 0.0892, 0.4411], ["O", 0.4435, 0.5082, 0.4689], ["O", 0.6882, 0.7817, 0.8902], ["Si", 0.8485, 0.0665, 0.9105], ["O", 0.8309, 0.4456, 0.8947], ["O", 0.5924, 0.5897, 0.5199], ["Si", 0.9105, 0.4521, 0.6517], ["O", 0.0997, 0.6367, 0.8964], ["O", 0.4994, 0.85, 0.6092], ["O", 0.9713, 0.1788, 0.6821], ["O", 0.5795, 0.681, 0.4446], ["O", 0.6925, 0.2192, 0.5668], ["Si", 0.7505, 0.3679, 0.7953], ["O", 0.8663, 0.1951, 0.8921], ["Si", 0.5059, 0.6161, 0.6858], ["O", 0.1077, 0.4409, 0.796], ["O", 0.0911, 0.7427, 0.826], ["O", 0.8922, 0.3687, 0.9849], ["O", 0.5784, 0.3226, 0.5035], ["Si", 0.7977, 0.8364, 0.8677], ["O", 0.5338, 0.7221, 0.953], ["O", 0.1556, 0.8589, 0.8912], ["O", 0.8025, 0.013, 0.5255], ["O", 0.9211, 0.9954, 0.4546], ["O", 0.4341, 0.2274, 0.5462], ["Si", 0.3293, 0.1259, 0.5574], ["Al", 0.3635, 0.8872, 0.5002], ["O", 0.1501, 0.0878, 0.7429], ["O", 0.4304, 0.4985, 0.6734], ["O", 0.9144, 0.5902, 0.6538], ["O", 0.3095, 0.4371, 0.7435], ["O", 0.195, 0.6504, 0.7633], ["Si", 0.5747, 0.2101, 0.5359], ["Al", 0.4885, 0.8702, 0.6611], ["Si", 0.7116, 0.4742, 0.9187], ["O", 0.365, 0.8945, 0.9732], ["O", 0.8898, 0.3603, 0.8139], ["Al", 0.8369, 0.3206, 0.8671], ["O", 0.6505, 0.3472, 0.9321], ["O", 0.6889, 0.7271, 0.7514], ["O", 0.4478, 0.7739, 0.5316], ["O", 0.2731, 0.287, 0.8387], ["O", 0.1783, 0.8821, 0.7712], ["O", 0.4944, 0.9433, 0.4669], ["O", 0.5673, 0.8971, 0.788], ["O", 0.8546, 0.7967, 0.6832], ["O", 0.7731, 0.0737, 0.6866], ["O", 0.323, 0.7602, 0.8158], ["O", 0.4858, 0.2032, 0.9539], ["Al", 0.6769, 0.4568, 0.5051], ["Si", 0.8951, 0.0612, 0.6612], ["O", 0.5973, 0.1551, 0.8857], ["O", 0.8359, 0.3798, 0.6882], ["Si", 0.5514, 0.2577, 0.915], ["O", 0.5043, 0.6285, 0.5921], ["O", 0.9165, 0.2197, 0.5606], ["O", 0.711, 0.2736, 0.7629], ["O", 0.2158, 0.7333, 0.9583], ["O", 0.4999, 0.3358, 0.8036], ["Si", 0.4268, 0.4357, 0.718], ["Al", 0.7191, 0.7496, 0.6967], ["O", 0.3693, 0.0091, 0.7638], ["Si", 0.5053, 0.0174, 0.7737], ["O", 0.2218, 0.0651, 0.8194], ["O", 0.9446, 0.475, 0.461], ["O", 0.5908, 0.0806, 0.5207], ["O", 0.0906, 0.7493, 0.6322], ["O", 0.4386, 0.7386, 0.6829], ["O", 0.2203, 0.1257, 0.6658], ["O", 0.2053, 0.8809, 0.4952], ["O", 0.8074, 0.9768, 0.8762], ["Si", 0.9144, 0.3563, 0.4849], ["O", 0.0036, 0.9764, 0.6729], ["Si", 0.0215, 0.3337, 0.7928], ["Al", 0.6146, 0.5986, 0.7727], ["Al", 0.3899, 0.382, 0.8381], ["O", 0.3205, 0.2933, 0.472], ["O", 0.2013, 0.185, 0.5519], ["Al", 0.5588, 0.2493, 0.7607], ["O", 0.3391, 0.5279, 0.8246], ["O", 0.6877, 0.4822, 0.4541], ["O", 0.1336, 0.8927, 0.573], ["Al", 0.8134, 0.1091, 0.569], ["Si", 0.0667, 0.7595, 0.8729], ["O", 0.4928, 0.3128, 0.72], ["O", 0.4317, 0.6939, 0.8797], ["O", 0.7402, 0.5435, 0.9606], ["O", 0.0366, 0.3956, 0.6701], ["Si", 0.6864, 0.9985, 0.7133], ["O", 0.1837, 0.5064, 0.9569], ["Si", 0.1929, 0.8203, 0.6101], ["O", 0.5373, 0.129, 0.8018], ["O", 0.6423, 0.6351, 0.675], ["O", 0.0583, 0.2238, 0.8207], ["O", 0.6307, 0.8848, 0.6887], ["Si", 0.2274, 0.0144, 0.7739], ["O", 0.0841, 0.2109, 0.9635], ["O", 0.198, 0.0117, 0.9517], ["Si", 0.9156, 0.9641, 0.5013], ["O", 0.7225, 0.4999, 0.7845], ["O", 0.3577, 0.7473, 0.4664], ["Si", 0.7006, 0.8465, 0.7804], ["Si", 0.1957, 0.7584, 0.7935], ["Al", 0.4801, 0.6633, 0.4888], ["O", 0.7626, 0.0577, 0.9501], ["O", 0.8315, 0.2586, 0.4623], ["Si", 0.5376, 0.5253, 0.5614], ["Al", 0.7927, 0.3507, 0.5702], ["Si", 0.1803, 0.1832, 0.8425], ["O", 0.927, 0.7835, 0.8784], ["O", 0.8729, 0.8613, 0.9831], ["Al", 0.2318, 0.5124, 0.7795], ["O", 0.8213, 0.4054, 0.5201], ["O", 0.1544, 0.1511, 0.8894], ["Al", 0.6493, 0.9873, 0.4862], ["Al", 0.5708, 0.6912, 0.9032], ["O", 0.9809, 0.0306, 0.9268], ["O", 0.2974, 0.7398, 0.5908], ["O", 0.979, 0.841, 0.5137], ["O", 0.143, 0.6215, 0.4445], ["Si", 0.3163, 0.0426, 0.6455], ["O", 0.4303, 0.0069, 0.6713], ["O", 0.9896, 0.3022, 0.7468], ["Si", 0.1054, 0.9047, 0.5268], ["O", 0.3543, 0.0115, 0.5311], ["O", 0.6173, 0.5485, 0.8949], ["O", 0.8678, 0.405, 0.6097], ["Al", 0.4174, 0.3754, 0.5019], ["O", 0.2518, 0.9136, 0.6397], ["Al", 0.242, 0.8626, 0.9334], ["Si", 0.4379, 0.7533, 0.5817], ["Al", 0.0565, 0.1954, 0.5367], ["O", 0.853, 0.0558, 0.6156], ["Si", 0.9585, 0.3139, 0.7003], ["Si", 0.4095, 0.6608, 0.8339], ["Si", 0.126, 0.6311, 0.9437], ["Al", 0.5663, 0.2334, 0.8415], ["O", 0.0346, 0.2979, 0.499], ["O", 0.4199, 0.4616, 0.5457], ["O", 0.7767, 0.8221, 0.819], ["O", 0.5328, 0.6511, 0.811], ["O", 0.0342, 0.0391, 0.5217], ["O", 0.578, 0.0734, 0.734], ["Al", 0.104, 0.0801, 0.6939], ["O", 0.0035, 0.6562, 0.9675], ["Si", 0.0991, 0.1065, 0.9308]]}, "definitions": "The barrier for holes is the channel's valence edge less the insulator's, and that for electrons is the insulator's conduction edge less the channel's. By our own rule, the glass's valence edge passes over one filled level for every 20 anions, which in oxides usually puts it 0.2 to 0.7 eV under the highest, and with nitrogen can put it further. Its conduction edge passes over up to as many empty levels that are spread over fewer than ten atoms.", "run_times": ["r²SCAN and HSE06 on the channel's crystal in our DFT code (8 atoms): 44 s on 16 vCPUs (Intel Xeon).", "melt, quench and vibrations of the glass with PET-MAD, 6 runs (112 atoms): 2,626 to 3,510 s each on 4 vCPUs (AMD EPYC).", "r²SCAN relaxation of the glass in our DFT code, 6 runs (112 atoms): 91 to 248 s each on 16 vCPUs (AMD EPYC, Intel Xeon).", "levels of the glass in our DFT code, once with HSE06 and twice with dielectric-dependent PBE0, 6 runs (112 atoms): 170 to 353 s each on 16 vCPUs (AMD EPYC, Intel Xeon).", "melt and quench of the insulator on the channel with PET-MAD, 10 runs (244 atoms): 674 to 1,602 s each on 16 vCPUs (AMD EPYC, Intel Xeon).", "r²SCAN relaxation of the stack in our DFT code, 10 runs (244 atoms): 196 to 440 s each on 16 vCPUs (AMD EPYC, Intel Xeon)."]}